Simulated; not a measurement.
{"formula": "SrPtF6", "space_group": "P-31c", "property": "phonon spectrum", "method": {"name": "harmonic phonons by finite displacements in r²SCAN", "program": "Our DFT code for the forces and phonopy 4.13 for the interpolation, with our own scripts for the force constants and sums", "known_error": "In our tests of r²SCAN, 11 of 136 crystals with a measured structure had an imaginary mode, and in 7 crystals whose lowest mode was at 20i to 73i cm⁻¹, VASP's lay within 9 cm⁻¹ of it."}, "notes": ["The LO–TO splitting is from Born charges and ε∞ found by perturbation theory in our DFT code with r²SCAN.", "The optical frequencies at Γ are without the shift of the longitudinal modes.", "The zone's boundary is listed only where a wave doubles the cell.", "A negative frequency is an imaginary one.", "The values leave out spin–orbit coupling.", "The remaining notes are on the crystal's structure and ground state.", "In our tests on compounds of Rh, Ir, Pd, Pt or Au with oxygen or a halogen, the gap in r²SCAN was typically 30 to 50% narrower than HSE06's, which may itself be too wide.", "With spin–orbit coupling a gap in r²SCAN is usually too narrow, so it needn't be nearer the real one than the gap without."], "caution": "Some of these results are doubtful; see the notes after them.", "values": {"has_imaginary_modes": true, "most_imaginary_frequency_cm-1": -14, "most_imaginary_at": "K", "highest_frequency_cm-1": 635, "optical_frequencies_at_gamma_cm-1": [47, 47, 58, 66, 66, 85, 85, 90, 127, 127, 130, 130, 132, 155, 161, 219, 219, 219, 219, 224, 232, 232, 233, 233, 253, 258, 264, 275, 281, 288, 288, 293, 293, 557, 557, 565, 565, 568, 584, 584, 588, 588, 610, 610, 634], "highest_longitudinal_frequency_at_gamma_cm-1": 635, "frequencies_at_zone_boundary_cm-1": {"M": [-2, 18, 34, 36, 42, 49, 72, 76, 78, 82, 88, 110, 121, 130, 131, 137, 139, 186, 198, 207, 223, 229, 230, 230, 237, 238, 243, 254, 255, 264, 267, 275, 290, 293, 296, 302, 562, 566, 568, 575, 578, 585, 586, 588, 597, 608, 609, 612], "L": [17, 17, 39, 39, 41, 41, 72, 72, 82, 82, 96, 96, 125, 125, 133, 133, 165, 165, 203, 203, 226, 226, 229, 229, 239, 239, 241, 241, 265, 265, 270, 270, 292, 292, 300, 300, 567, 567, 571, 571, 582, 582, 587, 587, 602, 602, 609, 609], "A": [28, 28, 28, 28, 41, 41, 78, 78, 78, 78, 114, 114, 128, 128, 128, 128, 172, 172, 220, 220, 220, 220, 232, 232, 232, 232, 237, 237, 261, 261, 289, 289, 291, 291, 291, 291, 561, 561, 561, 561, 586, 586, 586, 586, 610, 610, 634, 634]}, "dispersion_cm-1": {"(ζ, 0, 0)": {"ζ = 0": [0, 0, 0, 47, 47, 58, 66, 66, 85, 85, 90, 127, 130, 130, 132, 155, 156, 161, 219, 219, 219, 219, 224, 232, 232, 233, 233, 253, 258, 264, 275, 281, 288, 289, 293, 305, 557, 559, 565, 568, 584, 584, 587, 587, 610, 610, 621, 634], "ζ = 1/4*": [14, 27, 32, 34, 43, 45, 72, 73, 79, 93, 95, 107, 126, 126, 129, 135, 153, 181, 213, 215, 221, 223, 231, 232, 234, 236, 239, 240, 255, 267, 270, 278, 291, 291, 297, 302, 563, 564, 564, 568, 577, 586, 587, 587, 609, 610, 617, 619], "ζ = 1/2": [-2, 18, 34, 36, 42, 49, 72, 76, 78, 82, 88, 110, 121, 130, 131, 137, 139, 186, 198, 207, 223, 229, 230, 230, 237, 238, 243, 254, 255, 264, 267, 275, 290, 293, 296, 302, 562, 566, 568, 575, 578, 585, 586, 588, 597, 608, 609, 612]}, "(ζ, ζ, 0)": {"ζ = 0": [0, 0, 0, 47, 47, 58, 66, 66, 85, 85, 90, 127, 130, 130, 132, 155, 156, 161, 219, 219, 219, 219, 224, 232, 232, 233, 233, 253, 258, 264, 275, 281, 288, 289, 293, 305, 557, 559, 565, 568, 584, 584, 587, 587, 610, 610, 621, 634], "ζ = 1/3": [-14, 25, 25, 41, 41, 49, 70, 70, 79, 86, 86, 109, 124, 124, 136, 137, 137, 187, 190, 212, 227, 227, 232, 232, 238, 238, 241, 241, 255, 264, 268, 276, 292, 292, 301, 301, 563, 571, 572, 572, 581, 581, 588, 588, 600, 600, 608, 609], "ζ = 1/2": [-2, 18, 34, 36, 42, 49, 72, 76, 78, 82, 88, 110, 121, 130, 131, 137, 139, 186, 198, 207, 223, 229, 230, 230, 237, 238, 243, 254, 255, 264, 267, 275, 290, 293, 296, 302, 562, 566, 568, 575, 578, 585, 586, 588, 597, 608, 609, 612]}, "(0, 0, ζ)": {"ζ = 0": [0, 0, 0, 47, 47, 58, 66, 66, 85, 85, 90, 127, 127, 130, 130, 155, 161, 163, 219, 219, 219, 219, 224, 232, 232, 233, 233, 253, 258, 264, 281, 288, 288, 293, 293, 294, 557, 557, 565, 565, 584, 584, 587, 587, 610, 610, 634, 635], "ζ = 1/4*": [13, 13, 22, 41, 41, 54, 70, 70, 84, 84, 96, 126, 126, 130, 130, 137, 165, 172, 218, 218, 221, 221, 227, 231, 231, 233, 233, 250, 256, 264, 284, 289, 289, 293, 293, 293, 558, 558, 564, 564, 585, 585, 587, 587, 610, 610, 634, 635], "ζ = 1/2": [28, 28, 28, 28, 41, 41, 78, 78, 78, 78, 114, 114, 128, 128, 128, 128, 172, 172, 220, 220, 220, 220, 232, 232, 232, 232, 237, 237, 261, 261, 289, 289, 291, 291, 291, 291, 561, 561, 561, 561, 586, 586, 586, 586, 610, 610, 634, 634]}}, "density_of_states": {"bin_width_cm-1": 40, "percent_of_modes": [9, 9, 7, 10, 3, 17, 11, 9, 0, 0, 0, 0, 0, 0, 17, 8], "percent_imaginary": 0.1}, "mean_frequency_cm-1": null, "zero_point_energy_meV_per_atom": null, "vibrational_entropy_J_per_K_mol_atoms": null, "isochoric_heat_capacity_J_per_K_mol_atoms": null}, "structure": {"cell": {"a": 5.304, "c": 10.307}, "sites": [["Sr", "2c", "1/3", "2/3", 0.25], ["Pt", "2b", 0, 0, 0], ["F", "12i", 0.0259, 0.3066, 0.6118]], "relaxed_in": "r²SCAN", "starting_structure": "a calculated one from the Alexandria database"}, "ground_state": {"method": "r²SCAN", "program": "our DFT code", "energy_above_hull_meV_per_atom": 36, "magnetic_order": "none"}, "notes_on_the_results": {"notes": ["The force constants are from frozen waves at 4 distinct wavevectors, on a superlattice that is at least 10 Å across. One more wave was calculated, where the interpolation was imaginary.", "There are imaginary modes at 2 of the 5 wavevectors that were calculated. The lowest calculated mode is 14i cm⁻¹ at K. It has 52% of its kinetic energy on F, 36% on Sr and 12% on Pt. So the crystal would probably distort at 0 K, unless zero-point motion prevents it. Heat can make such a structure stable, which harmonic phonons can't show.", "The sums over the modes don't count as values, since they need every mode to be real. With every imaginary mode taken as a real one of the same size, the sums over the zone give a mean frequency of 274 cm⁻¹, a zero-point energy of 50.9 meV per atom, and at 298 K an entropy of 29.1 and a heat capacity of 20.8 J/(K·mol of atoms). The lowest gap in the spectrum runs from 58 to 65 cm⁻¹.", "The dispersion's lines are in the reciprocal axes of the conventional cell, and run from Γ up to the wave that doubles the primitive cell. A point with * is interpolated, which is least sure for the lowest branches, and can make a real mode imaginary. At ζ = 0 the longitudinal modes have their shift for that direction. A mode with * that lies below the lowest calculated one may be the interpolation's own error. Here the interpolation may well make the lowest modes too soft.", "The remaining notes are on the crystal's structure and ground state.", "The crystal lies 36 meV per atom above another structure of this formula, one from our own calculations in space group R-3."]}, "run_times": {"this_property": ["Our DFT code, r²SCAN single point, 2 runs (16 atoms): 15 s (96 k-points) and 33 s (54 k-points) on 4 vCPUs (AMD EPYC).", "Our DFT code, r²SCAN single point, 48 runs: from 8 s (16 atoms, 96 k-points) to 26 s (32 atoms, 48 k-points) on 16 vCPUs (AMD EPYC), summing to 15 min.", "Our DFT code, r²SCAN DFPT permittivity and Born charges with their ground state (16 atoms, 48 k-points, further k-points of its own for the field's response): 16 s on 16 vCPUs (AMD EPYC).", "phonopy, phonon spectrum and thermal properties from given force constants (16 atoms): 4 s on 4 vCPUs (AMD EPYC).", "phonopy, phonon density of states from given force constants (16 atoms): 3 s on 4 vCPUs (AMD EPYC).", "phonopy, phonon dispersion from given force constants (16 atoms): 2 s on 4 vCPUs (AMD EPYC).", "Together these used 4.1 vCPU-hours."]}}